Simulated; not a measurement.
{"formula": "Na2PbVCl6", "space_group": "R3", "property": "band gap", "method": {"name": "HSE06, without phonons or spin–orbit coupling, but for the values that name the coupling", "program": "dft", "known_error": "In our tests on 44 magnetic insulators of 3d metals, HSE06 missed the measured gap, mostly an edge of absorption, by 0.7 eV on average, and was usually too wide."}, "notes": ["The least direct gap is taken within one spin.", "Excitations within a partly filled d shell can absorb light far below this gap.", "That is with the moments along c, and is only an estimate, since a magnet's band edges may be other states in the two methods.", "Coordinates of k are in the reciprocal axes of the conventional cell.", "The remaining notes are on the crystal's structure and ground state.", "r²SCAN+U+rVV10 can choose the wrong magnetic order, or give one to a crystal that really has none."], "caution": "The crystal's structure or ground state is in some doubt; see the notes after the results.", "values": {"band_gap_eV": 3.53, "gap_type": "indirect", "valence_top_at": "zone-boundary point k = (0, 0.5, 1)", "conduction_bottom_at": "zone-boundary point k = (0.5, 0, 0.5)", "least_direct_gap_eV": 3.65, "least_direct_gap_at": "zone-boundary point k = (0.5, 0, 0.5)", "band_gap_with_spin_orbit_eV": 2.96, "sizes_of_the_largest_moments_within_atomic_spheres_μB": {"V": 2.52}}, "structure": {"cell": {"a": 6.842, "c": 18.42}, "sites": [["Na", "3a", 0, 0, 0], ["Na", "3a", 0, 0, 0.489], ["Pb", "3a", 0, 0, 0.1953], ["V", "3a", 0, 0, 0.6862], ["Cl", "9b", 0.0125, 0.3668, 0.4257], ["Cl", "9b", 0.0408, 0.6583, 0.268]], "relaxed_in": "r²SCAN+U+rVV10 (U = 1 eV on V)", "starting_structure": "a calculated one from the Alexandria database"}, "ground_state": {"method": "r²SCAN+U+rVV10", "program": "dft", "energy_above_hull_meV_per_atom": 51, "band_gap_eV": 2.69, "band_gap_with_spin_orbit_eV": 2.12, "magnetic_order": "ferromagnetic", "kind_of_order_is_decided_in_this_method": false}, "notes_on_the_results": {"notes": ["Both edges belong to the majority spin.", "The gap with spin–orbit coupling is HSE06's, less the 0.57 eV that the coupling takes from the gap in r²SCAN+U+rVV10 on this structure.", "The remaining notes are on the crystal's structure and ground state.", "The magnetic order is undecided, since the lowest states are too close to rank with confidence.", "The gap depends on the order: in r²SCAN+U+rVV10 and on the same k-points, another state, with opposed spins and no net moment, has a gap that is 0.20 eV wider."]}, "run_times": {"this_property": ["HSE06 single point with band energies (10 atoms, 3×3×3 k-mesh, bands at 3 k-points, spin-polarised): 34 s on 16 vCPUs (Intel Xeon)."]}}